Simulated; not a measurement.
{"formula": "Rb2Cu2TiS4", "space_group": "P4_2/mcm", "property": "band gap", "method": {"name": "HSE06, without phonons or spin–orbit coupling, but for the values that name the coupling", "program": "dft", "known_error": "In our tests on nine compounds of Cu with an early transition metal, HSE06 was usually too wide, by 0.3 eV on average, and in two such oxides of Ag it was within 0.25."}, "values": {"band_gap_eV": 2.64, "gap_type": "indirect", "valence_top_at": "M", "conduction_bottom_at": "Γ", "least_direct_gap_eV": 3.0, "least_direct_gap_at": "X", "band_gap_with_spin_orbit_eV": 2.63}, "structure": {"cell": {"a": 5.591, "c": 13.294}, "sites": [["Rb", "4i", 0.2611, 0.2611, 0], ["Cu", "4e", 0, 0.5, 0.25], ["Ti", "2b", 0, 0, 0.25], ["S", "8o", 0.2387, 0.2387, 0.3454]], "relaxed_in": "r²SCAN", "starting_structure": "a measured one from the Crystallography Open Database"}, "measured": ["The measured optical gap is 2.19 eV, at an unstated temperature, from optical measurements, taken here to be of the form with space group P4_2/mcm (Huang and Ibers, Inorganic Chemistry, 2001).", "A measured optical gap includes the effect of vibrations, which usually narrow it, by as much as 1 eV in the widest gaps. The exciton's binding lowers it too, and only some calculations include that. It can lie above a calculated one where the gap is indirect or forbidden, or where it is read from a Tauc plot, which depends on the kind of transition that is assumed."], "ground_state": {"method": "r²SCAN", "program": "dft", "energy_above_hull_meV_per_atom": 0, "band_gap_eV": 1.85, "magnetic_order": "none"}, "notes_on_the_results": {"notes": ["The gap with spin–orbit coupling is HSE06's, less the 0.01 eV that the coupling takes from the gap in r²SCAN on this structure."]}, "run_times": {"this_property": ["HSE06 single point with band energies (18 atoms, 32 k-points, bands at 1 k-point): 27 s on 16 vCPUs (AMD EPYC).", "r²SCAN+SOC single point with band energies (18 atoms, 32 k-points, with a search for the band edges over many further k-points): 12 s on 16 vCPUs (AMD EPYC).", "Together these used 10 vCPU-minutes.", "Of these, the runs added for a study of the band edges with spin–orbit coupling (methods run: r²SCAN+SOC) used 3.2 vCPU-minutes.", "A calculation may also rest on runs that weren't added for it."]}}